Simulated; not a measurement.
{"formula": "YRuSn2", "space_group": "Cmcm", "property": "Bader charges", "method": {"name": "r²SCAN, with Bader's analysis of the density", "program": "our DFT code", "known_error": "In our tests on over 100 crystals, our DFT code's and VASP's mean charges of an element differed by 0.01 e in the median, and by about 0.3 e at most, in perchlorates, where our DFT code's match a calculation with all the electrons."}, "notes": ["A Bader charge is not an oxidation state: in a salt it's usually smaller, and in an alloy it also counts how the atoms share the space.", "Our own script averages the atoms' charges, and gives any maximum of the density on a bond between two like atoms of a non-metal or metalloid to those atoms.", "Electrons between the atoms, as in an electride, count as an atom's unless the density has a maximum there.", "The values leave out spin–orbit coupling."], "structure": {"cell": {"a": 4.343, "b": 10.73, "c": 7.426}, "sites": [["Y", "4c", 0, 0.0715, 0.25], ["Ru", "4c", 0, 0.7903, 0.25], ["Sn", "8f", 0, 0.3584, 0.0464]], "relaxed_in": "r²SCAN", "starting_structure": "a calculated one from the Open Quantum Materials Database"}, "values": {"mean_charges_e": {"Y": 1.66, "Ru": -1.18, "Sn": -0.24}, "mean_basin_volumes_Å3": {"Y": 16.3, "Ru": 22.2, "Sn": 24.0}}, "ground_state": {"method": "r²SCAN", "program": "our DFT code", "energy_above_hull_meV_per_atom": 0, "magnetic_order": "none"}, "run_times": {"this_property": ["Our DFT code, r²SCAN single point with Bader charges (8 atoms, 540 k-points): 32 s on 4 vCPUs (AMD EPYC)."]}}